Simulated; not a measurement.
{"formula": "La3ONS2", "space_group": "C2/m", "property": "elastic stiffness", "method": {"name": "r²SCAN, from the stresses under strains of about 1% with the atoms relaxed, at 0 K", "program": "dft", "known_error": "In our tests of r²SCAN on semiconductors and insulators without moments, the bulk modulus was typically 6% from the measured one (167 crystals), and the shear modulus 4%, mostly too high (57)."}, "notes": ["The constants are the independent ones, in Voigt's notation, with x along a and y in the plane of a and b.", "The first three moduli are a polycrystal's, as Hill's means of Reuss's and Voigt's bounds, and they give the sound speeds and the Debye temperature. The hydrostatic bulk modulus is a single crystal's, in the limit of zero pressure. The minimum conductivity is Cahill's estimate of what vibrations alone would carry in the same solid fully disordered, at high temperature, and isn't the crystal's.", "An elastically stable crystal can still have unstable vibrations.", "The remaining notes are on the crystal's structure and ground state.", "The gap in r²SCAN is typically 20 to 30% too narrow, by our tests."], "values": {"bulk_modulus_GPa": 68.6, "shear_modulus_GPa": 36.5, "young_modulus_GPa": 93.1, "poisson_ratio": 0.27, "elastically_stable": true, "elastic_constants_GPa": {"C11": 123, "C12": 44.3, "C13": 38.5, "C22": 143, "C23": 59.0, "C33": 120, "C44": 47.5, "C55": 25.2, "C66": 41.9, "C15": 11.8, "C25": 12.3, "C35": 23.0, "C46": 9.9}, "density_g_per_cm3": 5.24, "hydrostatic_bulk_modulus_GPa": 62.7, "bulk_modulus_bounds_GPa": [62.7, 74.5], "shear_modulus_bounds_GPa": [33.9, 39.2], "universal_anisotropy_index": 0.98, "bulk_over_shear_modulus": 1.88, "young_moduli_along_x_y_z_GPa": [105, 108, 80.4], "linear_compressibilities_along_x_y_z_per_TPa": [5.79, 3.26, 6.9], "longitudinal_sound_speed_km_per_s": 4.73, "transverse_sound_speed_km_per_s": 2.64, "mean_sound_speed_km_per_s": 2.94, "debye_temperature_K": 307, "minimum_lattice_thermal_conductivity_W_per_m_K": 0.69}, "structure": {"cell": {"a": 15.88, "b": 4.091, "c": 10.07, "beta": 97.78}, "sites": [["La", "4i", 0.0447, 0, 0.2696], ["La", "4i", 0.2014, 0, 0.6706], ["La", "4i", 0.3854, 0, 0.0481], ["O", "4i", 0.4663, 0, 0.8565], ["N", "4i", 0.1013, 0, 0.8105], ["S", "4i", 0.2108, 0, 0.1552], ["S", "4i", 0.369, 0, 0.5235]], "relaxed_in": "r²SCAN", "starting_structure": "a calculated one, made by putting other elements into a structure from the Materials Project or the Crystallography Open Database and relaxing it with the learned potential PET-OMat"}, "ground_state": {"method": "r²SCAN", "program": "dft", "energy_above_hull_meV_per_atom": 4, "magnetic_order": "none"}, "run_times": {"this_property": ["r²SCAN relaxation in a fixed cell for the elastic constants, 9 runs (14 atoms, 60 k-points): from 14 s (3 steps) to 31 s (5 steps) on 16 vCPUs (AMD EPYC), summing to 3.0 min."]}}